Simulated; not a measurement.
{"formula": "SrPtZn2Sn", "space_group": "Imm2", "property": "Bader charges", "method": {"name": "r²SCAN, with Bader's analysis of the density", "program": "our DFT code", "known_error": "In our tests on over 100 crystals, our DFT code's and VASP's mean charges of an element differed by 0.01 e in the median, and by about 0.3 e at most, in perchlorates, where our DFT code's match a calculation with all the electrons."}, "notes": ["Sites are numbered by element in the order of the structure's list, and are given only where an element's atoms differ by 0.05 e or more.", "A Bader charge is not an oxidation state: in a salt it's usually smaller, and in an alloy it also counts how the atoms share the space.", "Our own script averages the atoms' charges, and gives any maximum of the density on a bond between two like atoms of a non-metal or metalloid to those atoms.", "Electrons between the atoms, as in an electride, count as an atom's unless the density has a maximum there.", "The values leave out spin–orbit coupling."], "structure": {"cell": {"a": 4.411, "b": 4.473, "c": 11.07}, "sites": [["Sr", "2a", 0, 0, 0], ["Pt", "2a", 0, 0, 0.3828], ["Zn", "2a", 0, 0, 0.6083], ["Zn", "2b", 0, 0.5, 0.7605], ["Sn", "2b", 0, 0.5, 0.2507]], "relaxed_in": "r²SCAN", "starting_structure": "a calculated one from the Alexandria database"}, "values": {"mean_charges_e": {"Sr": 1.42, "Pt": -1.39, "Zn": -0.03, "Sn": 0.03}, "charges_of_unlike_sites_e": {"Zn1": -0.21, "Zn2": 0.15}, "mean_basin_volumes_Å3": {"Sr": 19.2, "Pt": 28.2, "Zn": 18.6, "Sn": 24.7}}, "ground_state": {"method": "r²SCAN", "program": "our DFT code", "energy_above_hull_meV_per_atom": 79, "magnetic_order": "none"}, "run_times": {"this_property": ["Our DFT code, r²SCAN single point with Bader charges (5 atoms, 864 k-points): 38 s on 4 vCPUs (AMD EPYC)."]}}